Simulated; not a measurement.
{"formula": "MnTaTe4", "space_group": "P-3m1", "property": "plasma frequency and Fermi velocity", "method": {"name": "r²SCAN+rVV10", "program": "The DFT code and BoltzTraP2 26.3.1", "known_error": "In our tests on 28 metals, its plasma frequencies missed the measured ones by 13% in the median and were mostly too high, most of all in the magnets Fe and FeSn, at 1.7 and 2.6 times the measured."}, "notes": ["BoltzTraP2 interpolated the bands from 1086 irreducible k-points. The sums over the Fermi surface are at 300 K, without spin–orbit coupling. The plasma frequency is Drude's, unscreened. All electrons are taken to have one mean free path λ, which isn't calculated. Correlations that make electrons heavier are left out.", "These are the figures of the magnetic order that is given, and can change much with that order.", "The remaining notes are on the crystal's structure and ground state.", "r²SCAN+rVV10 can give a metal moments that are too large, or that the real one lacks, and can choose the wrong order."], "caution": "The crystal's structure or ground state is in some doubt; see the notes after the results.", "structure": {"cell": {"a": 3.751, "c": 13.455}, "sites": [["Mn", "1a", 0, 0, 0], ["Ta", "1b", 0, 0, 0.5], ["Te", "2d", "1/3", "2/3", 0.1187], ["Te", "2d", "1/3", "2/3", 0.6319]], "relaxed_in": "r²SCAN+rVV10", "starting_structure": "a calculated one, made by putting other elements into a structure from the Materials Project or the Crystallography Open Database and relaxing it with the learned potential PET-OMat"}, "values": {"plasma_frequency_eV": 3.01, "rms_fermi_velocity_1e5_m_per_s": 4.56, "resistivity_times_mean_free_path_1e-16_ohm_m2": 26.8, "lowest_plasma_frequency_eV": 1.13, "highest_plasma_frequency_eV": 3.61, "resistivity_times_mean_free_path_along_best_axis_1e-16_ohm_m2": 19.3, "resistivity_times_mean_free_path_along_worst_axis_1e-16_ohm_m2": 125, "spin_polarisation_of_current_percent": -9}, "ground_state": {"method": "r²SCAN+rVV10", "program": "dft", "energy_above_hull_meV_per_atom": 36, "magnetic_order": "ferromagnetic", "kind_of_order_is_decided_in_this_method": false}, "notes_on_the_results": {"notes": ["The plasma frequency is 3.61 eV in the ab plane and 1.13 along c, with a root mean square of 3.01.", "The resistivity times λ is 19.3 × 10⁻¹⁶ Ω m² in the ab plane and 125 along c, with a harmonic mean of 26.8.", "The mean plasma frequency is 2.04 eV for the majority spin and 2.22 eV for the minority spin, which add in squares. In these sums the two spins have 0.29 and 0.17 states per eV and atom, with root-mean-square velocities of 3.87 and 5.56 × 10⁵ m/s. With one relaxation time, the current's spin polarisation is 9%, in favour of the minority spin.", "The remaining notes are on the crystal's structure and ground state.", "The magnetic order is undecided, since the lowest states are too close to rank with confidence."]}, "run_times": {"this_property": ["r²SCAN+rVV10 single point with band energies, 8 runs (6 atoms, 676 k-points, spin-polarised): from 11 s (bands at 148 k-points) to 20 s (bands at 320 k-points) on 16 vCPUs (AMD EPYC), summing to 2.2 min.", "BoltzTraP2, band interpolation and Boltzmann transport, 4 runs (6 atoms, 14 bands): from 7 s (69 irreducible k-points) to 17 s (1,086 irreducible k-points) on 4 vCPUs (AMD EPYC), summing to 42 s.", "Together these used 39 vCPU-minutes."]}}